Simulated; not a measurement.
{"formula": "ZnMoO4", "space_group": "P-1", "property": "relaxed structure and ground state", "method": {"name": "revPBE+D3", "program": "dft", "in_general": "The crystal is relaxed with density functional theory in a plane-wave PAW code, using revPBE+D3, with spin. That is revPBE, a GGA functional, with the D3(BJ) correction for dispersion forces. DFT starts from a learned potential's guess (PET-MAD or PET-OMat) where that lies near the starting structure, and from the starting structure too where the guess goes far. A few collinear magnetic orders are tried wherever a moment survives, and the relaxation keeps the starting symmetry unless such an order lowers it. All this is at 0 K, for perfectly ordered crystals, without zero-point energy, spin–orbit coupling or a Hubbard U."}, "caution": "Some of these results are doubtful; see the notes after them.", "values": {"volume_Å3_per_atom": 14.45, "density_g_per_cm3": 4.31, "formation_energy_eV_per_atom": -1.702, "band_gap_eV": 3.57, "least_direct_gap_eV": 3.61, "magnetic_order": "none"}, "structure": {"cell": {"a": 6.973, "b": 8.392, "c": 9.619, "alpha": 96.84, "beta": 106.43, "gamma": 101.27}, "sites": [["Zn", "2i", 0.0309, 0.109, 0.2866], ["Zn", "2i", 0.2544, 0.6977, 0.9113], ["Zn", "2i", 0.4656, 0.3094, 0.5128], ["Mo", "2i", 0.0241, 0.3, 0.6288], ["Mo", "2i", 0.2957, 0.3993, 0.1557], ["Mo", "2i", 0.4949, 0.0045, 0.243], ["O", "2i", 0.0268, 0.1297, 0.7226], ["O", "2i", 0.052, 0.2614, 0.1399], ["O", "2i", 0.1385, 0.2742, 0.4819], ["O", "2i", 0.1553, 0.4851, 0.7547], ["O", "2i", 0.2327, 0.6962, 0.4549], ["O", "2i", 0.2391, 0.569, 0.0783], ["O", "2i", 0.2669, 0.8654, 0.7596], ["O", "2i", 0.3362, 0.9135, 0.0653], ["O", "2i", 0.3533, 0.1251, 0.3269], ["O", "2i", 0.4346, 0.2994, 0.0616], ["O", "2i", 0.4477, 0.4698, 0.3473], ["O", "2i", 0.4463, 0.1505, 0.6581]], "relaxed_in": "revPBE+D3", "starting_structure": "a measured one from the Crystallography Open Database", "before_relaxation": {"space_group": "P-1", "cell": {"a": 6.965, "b": 8.373, "c": 9.625, "alpha": 96.3, "beta": 106.72, "gamma": 103.28}, "sites": [["Zn", "2i", 0.0323, 0.113, 0.2862], ["Zn", "2i", 0.2508, 0.6946, 0.9094], ["Zn", "2i", 0.4647, 0.3057, 0.5114], ["Mo", "2i", 0.0208, 0.2957, 0.6251], ["Mo", "2i", 0.3001, 0.3964, 0.1591], ["Mo", "2i", 0.4952, 0.0115, 0.2441], ["O", "2i", 0.0212, 0.1272, 0.7172], ["O", "2i", 0.0493, 0.2668, 0.1416], ["O", "2i", 0.1441, 0.2685, 0.4857], ["O", "2i", 0.1484, 0.4838, 0.7513], ["O", "2i", 0.2336, 0.6991, 0.4607], ["O", "2i", 0.2532, 0.5624, 0.0738], ["O", "2i", 0.2637, 0.867, 0.7635], ["O", "2i", 0.3414, 0.906, 0.0712], ["O", "2i", 0.3506, 0.1395, 0.317], ["O", "2i", 0.4404, 0.29, 0.0732], ["O", "2i", 0.442, 0.479, 0.3491], ["O", "2i", 0.4504, 0.13, 0.6447]]}}, "measured": ["Measured at an unlisted temperature: a = 6.965 Å, b = 8.373 Å, c = 9.625 Å, α = 96.30°, β = 106.72° and γ = 103.28° (Abrahams, Journal of Chemical Physics 46, 2052, 1967; COD 1528282). The relaxed volume is 1.3% larger. In the measured cell, the relaxed fractional coordinates put every atom within 0.22 Å of its measured place."], "notes_on_the_results": {"notes": ["Relaxed ZnMoO₄: space group P-1, 36 atoms in the primitive cell, 14.45 Å³ per atom, 4.31 g/cm³", "Neighbours: Zn1 has 5 O at 1.95 to 2.14 Å [ZnO₅ trigonal bipyramid]. Zn2 and Zn3 have 6 O at 2.03 to 2.20 Å [ZnO₆ octahedron, angles 79 to 100°]. Mo1, Mo2 and Mo3 have 4 O at 1.74 to 1.82 Å [MoO₄ tetrahedron]. O1, O4, O5, O6, O8, O10 and O12 have 1 Mo at 1.74 to 1.78 Å and 1 Zn at 1.95 to 2.10 Å (Mo–O–Zn 137 to 169°). O2, O3, O7, O9 and O11 have 1 Mo at 1.81 to 1.82 Å and 2 Zn at 2.03 to 2.20 Å. The shortest Zn–Zn distance is 3.17 Å, Zn–Mo 3.35 Å and Mo–Mo 3.93 Å.", "Formation energy: −1.702 eV per atom, from hcp Zn (space group P6_3/mmc), bcc Mo (space group Im-3m) and O₂ molecules.", "D3's coefficients for Mo aren't steady in this crystal. As its lengths go from 85% to 102%, their change moves D3's energy by 85 meV per atom, by the program s-dftd3. In our tests of HSE06+D3, crystals in which it moved by over 8 meV per atom typically came out 2% larger in volume than in r²SCAN+rVV10, and others 3% smaller. So this cell and its energy may be false.", "Magnetism: no moments survive from a start with parallel spins.", "Band gap (revPBE+D3): 3.57 eV, indirect, from a point near k = (−0.26, 0.4, 0.22) to the zone-boundary point k = (0, 0, 0.5). The least direct gap is 3.61 eV, at a point near k = (−0.06, 0.4, 0.06). Here k is in the reciprocal axes of the conventional cell."], "on_the_method": {"caveats": ["D3's coefficients for Mo aren't steady in this crystal. As its lengths go from 85% to 102%, their change moves D3's energy by 85 meV per atom, by the program s-dftd3. In our tests of HSE06+D3, crystals in which it moved by over 8 meV per atom typically came out 2% larger in volume than in r²SCAN+rVV10, and others 3% smaller. So this cell and its energy may be false.", "D3's coefficients change steeply with this crystal's size, which may have given it a false cell, energy, modulus or magnetic order."]}}, "run_times": {"this_calculation": ["The learned potential PET-MAD, first guess at the structure, which DFT may not use (36 atoms): 12 s on 4 vCPUs (AMD EPYC).", "revPBE+D3 single point, 2 runs (36 atoms): 33 s (84 k-points) and 52 s (24 k-points, spin-polarised) on 16 vCPUs (Intel Xeon).", "revPBE+D3 relaxation (36 atoms, 24 k-points, 7 steps): 34 s on 16 vCPUs (Intel Xeon).", "revPBE+D3 single point with band energies, 2 runs (36 atoms, 24 k-points): 16 s (bands at 46 k-points) and 37 s (bands at 93 k-points) on 16 vCPUs (AMD EPYC).", "s-dftd3, D3 dispersion energies at several volumes (36 atoms): 1 s on 4 vCPUs (Intel Xeon).", "Together these used 47 vCPU-minutes."]}}